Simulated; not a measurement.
{"formula": "NdPO4", "space_group": "P2_1/c", "property": "the elastic constants, and the bulk, shear and Young's moduli", "method": {"name": "small strains, starting from the crystal as relaxed in vdW-DF3-opt2", "program": "VASP 6.6.1", "run_in": "vdW-DF3-opt2", "as_run": ["VASP strained the relaxed crystal, in vdW-DF3-opt2."], "in_general": "The cell is strained slightly along each independent direction, its atoms are relaxed, and the elastic constants are read from the stresses, in the ground state's own method and magnetic order. The moduli are Hill's means for a dense polycrystal at 0 K. They say how a perfect crystal gives at first, and nothing of when it yields or breaks. Our DFT code, VASP or ABINIT gives the forces and stresses, and our own scripts fit the constants to them. Outside our DFT code they also relax the atoms, and they correct VASP's stress for its cutoff.", "caveats": ["Our PAW files hold the 4f electrons of Nd in the core, as those of a trivalent ion, so its 4f moments and levels are left out unless a method treats that shell by name."]}, "notes": ["VASP strained the relaxed crystal, in vdW-DF3-opt2."], "values": {"bulk_modulus_in_GPa": 124, "shear_modulus_in_GPa": 61, "Young's_modulus_in_GPa": 158}, "structure": {"cell": {"a": 6.411, "b": 6.974, "c": 8.146, "beta": 126.3}, "sites": [["Nd", "4e", 0.1811, 0.1574, 0.2812], ["P", "4e", 0.3108, 0.6625, 0.1972], ["O", "4e", 0.1168, 0.6662, 0.618], ["O", "4e", 0.1916, 0.5043, 0.2512], ["O", "4e", 0.3366, 0.6055, 0.0259], ["O", "4e", 0.4094, 0.2125, 0.1234]], "relaxed_in": "vdW-DF3-opt2", "starting_structure": "a measured one from the Crystallography Open Database"}, "notes_on_the_results": {"notes": ["Elastic constants in GPa (atoms relaxed under strains of about 1%, x along a and y in the plane of a and b): C₁₁ = 268, C₁₂ = 69.3, C₁₃ = 72.2, C₂₂ = 234, C₂₃ = 74.0, C₃₃ = 206, C₄₄ = 56.4, C₅₅ = 50.2, C₆₆ = 52.5, C₁₅ = −0.2, C₂₅ = −19.2, C₃₅ = −15.6, C₄₆ = −14.9.", "A polycrystal, by Hill's mean: bulk modulus 124 GPa, shear modulus 61.4 GPa, Young's modulus 158 GPa, Poisson's ratio 0.29."]}, "run_times": {"this_calculation": ["The learned potential PET-OMat, finite-difference Hessian to precondition DFT's relaxation, 9 runs (24 atoms): 12 to 18 s each on 4 vCPUs (AMD EPYC), summing to 2.3 min.", "VASP, vdW-DF3-opt2 relaxation in a fixed cell for the elastic constants, 9 runs (24 atoms, 72 k-points): from 2.9 min (2 steps) to 11 min (3 steps) on 32 vCPUs, summing to 54 min.", "Together these used 29 vCPU-hours."]}}